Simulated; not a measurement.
{"formula": "LaNiO2", "space_group": "P4/mmm", "property": "the elastic constants, and the bulk, shear and Young's moduli", "method": {"name": "small strains, starting from the crystal as relaxed in MS2", "program": "VASP 6.6.1", "run_in": "MS2", "as_run": ["VASP strained the relaxed crystal, in MS2."], "in_general": "The cell is strained slightly along each independent direction, its atoms are relaxed, and the elastic constants are read from the stresses, in the ground state's own method and magnetic order. The moduli are Hill's means for a dense polycrystal at 0 K. They say how a perfect crystal gives at first, and nothing of when it yields or breaks. Our DFT code, VASP or ABINIT gives the forces and stresses, and our own scripts fit the constants to them. Outside our DFT code they also relax the atoms, and they correct VASP's stress for its cutoff.", "caveats": ["The ground state's runs didn't search the filling of the open d or f shell, so a state of lower energy, perhaps with a gap, may have been missed.", "In our tests on magnetic metals, MS2's runs in VASP on one structure settled in states up to 0.17 eV per atom apart."]}, "notes": ["VASP strained the relaxed crystal, in MS2."], "structure": {"cell": {"a": 3.941, "c": 3.333}, "sites": [["La", "1a", 0, 0, 0], ["Ni", "1d", 0.5, 0.5, 0.5], ["O", "2e", 0, 0.5, 0.5]], "relaxed_in": "MS2", "starting_structure": "a calculated one from the Materials Project"}, "values": {"bulk_modulus_in_GPa": 161, "shear_modulus_in_GPa": 74, "Young's_modulus_in_GPa": 193}, "notes_on_the_results": {"notes": ["Elastic constants in GPa (atoms relaxed under strains of about 2%, x along a and y in the plane of a and b): C₁₁ = 326, C₁₂ = 144, C₁₃ = 74.3, C₃₃ = 244, C₄₄ = 50.4, C₆₆ = 90.5.", "A polycrystal, by Hill's mean: bulk modulus 161 GPa, shear modulus 74.4 GPa, Young's modulus 193 GPa, Poisson's ratio 0.30."]}, "run_times": {"this_calculation": ["The learned potential PET-OMat, finite-difference Hessian to precondition DFT's relaxation, 5 runs (8 atoms): 1 s each on 4 vCPUs (AMD EPYC), summing to 5 s.", "VASP, MS2 relaxation in a fixed cell for the elastic constants, 5 runs (8 atoms, 2,880 k-points, spin-polarised, 1 step): 37 min to 1.8 h each on 32 vCPUs (AMD EPYC), summing to 6.3 h.", "Together these used 202 vCPU-hours."]}}